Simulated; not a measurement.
{"step": "Al(dmap)* → Al* + dmap*", "abbreviations": {"dmap": "1-dimethylamino-2-propoxide, C5H12NO"}, "face": "Cu(111)", "about": "Part of a network of reactions for the thermal atomic layer deposition of Cu on itself. The slab was cut from the crystal at rev-vdW-DF2's lattice (a = 3.608 Å), and is 6.2 Å thick, with its lowest 50% of atoms held. In rev-vdW-DF2's tests of this slab with Cl, CO and an adatom, a finer k-mesh than the energies' moved an energy of adsorption by up to 0.02 eV (1.4%), a wider cell (where the site was the same) by 0.03 eV (2.2%), and more held layers by 0.04 eV (3.0%), where the percentages are of those energies' mean size.", "method": "Plane-wave PAW DFT in our DFT code. rev-vdW-DF2 made the structures and vibrations, from starts that learned potentials proposed, and r²SCAN+rVV10, optB88-vdW and RPBE are single points on those structures. optB88-vdW is close kin to rev-vdW-DF2, so their agreement shows little, and RPBE has no dispersion, so it binds large fragments too weakly. A star marks what is adsorbed. Each fragment is alone in its cell on a clean face, where a film that grows is crowded and rough. Energies are electronic, with no zero-point energy unless they say so. The slab is Cu64, with its lowest 32 atoms held, in a cell of 0.90 nm² by 25 Å, with a dipole correction. Its k-mesh is 2×2 shifted for structures and 4×4 shifted for energies, which are extrapolated from a Gaussian smearing of 0.2 eV. Each energy had a search for lower electronic states. rev-vdW-DF2's also tested for a magnet, and the other methods have spin only where it found one. Wavenumbers are with the slab held still, so by the reduced mass the stretch of a bond to one of its atoms is too low, by up to about half where that atom is much the lighter. Reactants and products are each at their lowest found, and apart, from runs that aren't among those timed here. Atoms count as bonded within 1.22 times the sum of their covalent radii plus 0.1 Å, and hollows of different stacking aren't told apart.", "search": "The learned potential PET-MAD began 32 scans, and refined the lowest. Another learned potential climbed from 32 copies of the lowest tops. DFT tried 2 of the lowest paths, and a lower one may exist. Moves between sites and conformers are taken to be faster than the step. One calculator jumped between all these structures, which is the likely cause of any warning on its trajectory's energy.", "known_errors": ["Against 15 barriers of small molecules on Ru, Rh, Ir and NiAl, derived from measurements (three are those of functionals that match molecular beams, one of them RPBE), the mean absolute error was 0.41 eV (46% of the mean size) in rev-vdW-DF2, 0.50 (55%) in r²SCAN+rVV10, 0.35 (39%) in optB88-vdW and 0.16 (18%) in RPBE. On average rev-vdW-DF2 put the 7 from the gas 0.56 eV (77%) too low, the 5 splittings on the surface 0.29 eV (31%) too low and the 3 recombinations 0.28 eV (22%) too high. In rev-vdW-DF2, 29 differences between them of over 0.2 eV (0.87 on average) were 58% off, and 86% had the right sign. So rev-vdW-DF2 missed our pass mark (0.2 eV and 25%, with differences under 50% off and 85% right in sign). RPBE met it. Trends between faces are barely tested. No measured case had a halogen, a precursor or a large ligand, or was on Mo or a silicide.", "In all 26 whole reactions that were checked against tabulated enthalpies (of metal halides, carbonyls and RuO₄), all four methods put the way from the gaseous precursor to the film too far uphill, by a mean 1.6 to 1.9 eV a molecule (47% to 57% of the mean size). Their spread doesn't show this error, and how it's shared among the steps is unknown.", "A random 162 steps were searched again on PET-MAD alone, about three times as hard and from another seed. In rev-vdW-DF2 its top was over 0.1 eV lower (about 14% of a typical barrier) in 24, and that much higher in 11. Only 10 of the lower ones were converged saddles that lead to the products, and those were at most 0.5 eV lower.", "As a test of the program alone, VASP made r²SCAN+rVV10 single points on the same structures for 1099 steps of smaller fragments without spin. Its barriers differed from our DFT code's by a mean 0.004 eV (0.6% of their mean size), and by at most 0.03."], "outcome": "The top is a saddle that was converged on DFT's forces, with a negative curvature along its mode. DFT relaxations from its two sides gave the structures before and after it. Those could stop at 0.05 eV/Å, so either may be a shelf and no true minimum. It's the highest point of a path of several stages, not all of which DFT followed.", "top_above_the_reactants_eV": {"rev-vdW-DF2": 2.05, "r²SCAN+rVV10": 2.02, "optB88-vdW": 2.04, "RPBE": 2.95, "range": "0.93 eV, 41% of their mean size (0.03 eV without RPBE)"}, "reaction_energy_eV": {"rev-vdW-DF2": 1.74, "r²SCAN+rVV10": 1.59, "optB88-vdW": 1.74, "RPBE": 2.62, "range": "1.03 eV, 54% of their mean size (0.15 eV without RPBE)", "signs": "agree"}, "rates": {"about": "By transition-state theory, at kT/h over the highest in free energy of the top and the two sides, with no tunnelling, diffusion or count of equivalent paths. Where two fragments meet, a constant is per site, and is to be multiplied by both coverages. The adsorbate's atoms vibrate harmonically on a rigid slab, with imaginary modes and those under 50 cm⁻¹ raised to that, which understates the entropy of what is loosely bound.", "°C": [200, 300, 400], "forward": {"rev-vdW-DF2_zero_point_change_to_the_top_eV": -0.06, "rev-vdW-DF2_prefactor_over_the_top_at_300_°C_per_s": "1.1e+12", "log10_rate_constant_per_s": {"rev-vdW-DF2": [-9.2, -5.5, -2.8], "r²SCAN+rVV10": [-8.8, -5.1, -2.6], "optB88-vdW": [-9.0, -5.3, -2.7], "RPBE": [-18.7, -13.3, -9.5], "range": [9.9, 8.2, 6.9], "range_without_RPBE": [0.4, 0.4, 0.2]}}, "backward": {"rev-vdW-DF2_zero_point_change_to_the_top_eV": -0.03, "rev-vdW-DF2_prefactor_over_the_top_at_300_°C_per_s": "4.4e+12", "log10_rate_constant_per_s": {"rev-vdW-DF2": [9.6, 10.1, 10.5], "r²SCAN+rVV10": [8.3, 9.1, 9.6], "optB88-vdW": [9.8, 10.3, 10.7], "RPBE": [9.5, 10.0, 10.4], "range": [1.5, 1.2, 1.1], "range_without_RPBE": [1.5, 1.2, 1.1]}}}, "in_rev-vdW-DF2": {"apart": {"Al(dmap)*": "Al to 3 Cu", "Al*": "Al to 3 Cu", "dmap*": "O to 3 Cu; N to 1 Cu"}, "along_the_path": {"before": {"eV_against_the_top_on_the_structures_mesh": -1.29, "parting_Al1–O8_Å": 1.7, "bonded": "Al to 3 Cu"}, "top": {"eV_against_the_top_on_the_structures_mesh": 0.0, "parting_Al1–O8_Å": 2.83, "bonded": "Al to 3 Cu; O to 2 Cu; N to 1 Cu"}, "after": {"eV_against_the_top_on_the_structures_mesh": -0.08, "parting_Al1–O8_Å": 3.79, "bonded": "Al to 3 Cu; O to 3 Cu"}}, "at_the_top": {"bonds_to_the_slab_Å": {"Al1–Cu(s)": [2.4, 2.47, 2.52], "O8–Cu(s)": [2.04, 2.13], "N12–Cu(s)": [2.28]}, "own_bonds_Å": {"C2–C6": 1.53, "C6–O8": 1.42, "C6–C9": 1.53, "C9–N12": 1.48, "N12–C13": 1.48, "N12–C17": 1.48}, "bader_charge_e": 0.15, "bader_charges_e": {"Al1": 0.75, "C2": 0.01, "C6": 0.51, "O8": -1.1, "C9": 0.3, "N12": -0.93, "C13": 0.29, "C17": 0.29}, "work_function_eV": {"clean": 5.02, "with_it": 3.71}, "d_band_centre_of_the_bonded_atoms_when_clean_eV": -2.44, "largest_move_of_a_slab_atom_Å": 0.22, "wavenumbers_cm-1": "16 55 67 74 121 131 149 179 184 205 223 233 249 295 312 339 368 438 459 502 535 813 837 896 915 993 1009 1035 1065 1077 1110 1147 1166 1223 1262 1287 1311 1343 1355 1379 1399 1415 1420 1424 1426 1432 1439 1445 2837 2847 2864 2871 2920 2925 2963 2978 2989 3003 3004 3018", "structure_Å": "Al1 0.00 0.00 1.92; C2 -3.03 -1.78 3.38; H3 -3.28 -2.00 4.43; H4 -2.75 -0.72 3.31; H5 -3.92 -1.94 2.76; C6 -1.88 -2.66 2.89; H7 -0.99 -2.45 3.52; O8 -1.55 -2.34 1.54; C9 -2.27 -4.13 3.06; H10 -3.25 -4.31 2.58; H11 -2.39 -4.32 4.15; N12 -1.32 -5.12 2.50; C13 0.05 -4.88 3.00; H14 0.71 -5.68 2.63; H15 0.06 -4.88 4.11; H16 0.43 -3.92 2.63; C17 -1.75 -6.45 2.96; H18 -1.72 -6.51 4.07; H19 -1.09 -7.23 2.54; H20 -2.78 -6.65 2.62; Cu(s) -1.50 -0.62 -0.01; Cu(s) 1.16 -0.71 -0.05; Cu(s) -0.20 1.55 0.01; Cu(s) -2.78 -2.90 0.02; Cu(s) -0.13 -2.90 0.06; Cu(s) -1.44 -5.15 0.22"}}, "doubts": ["Some of these results are doubtful; see the notes after them."], "notes_on_the_results": {"doubts": ["On a rigid slab the saddle has no imaginary mode, so its lowest one is left out of the rates."]}, "run_times": ["a search for a fragment's poses with the learned potential PET-MAD (84 atoms): 534 s on 16 vCPUs (AMD EPYC).", "a search for a step's saddles with the learned potential PET-MAD (84 atoms): 1,937 s on 16 vCPUs (AMD EPYC).", "rev-vdW-DF2 search for a saddle and its ends in our DFT code, with the learned potential PET-MAD choosing the steps (84 atoms): 2,416 s on 16 vCPUs (Intel Xeon).", "rev-vdW-DF2 relaxation of a slab in our DFT code (64 atoms): 33 s on 16 vCPUs (AMD EPYC).", "rev-vdW-DF2 single point on a slab in our DFT code, with a search for lower electronic states, 3 runs (64 to 84 atoms): 22 to 614 s each on 16 vCPUs (AMD EPYC, Intel Xeon).", "r²SCAN+rVV10 single point on a slab in our DFT code, with a search for lower electronic states, 2 runs (64 to 84 atoms): 210 to 620 s each on 16 vCPUs (AMD EPYC, Intel Xeon).", "optB88-vdW single point on a slab in our DFT code, with a search for lower electronic states, 2 runs (64 to 84 atoms): 73 to 200 s each on 16 vCPUs (Intel Xeon).", "RPBE single point on a slab in our DFT code, with a search for lower electronic states, 2 runs (64 to 84 atoms): 50 to 83 s each on 16 vCPUs (AMD EPYC, Intel Xeon).", "searches for saddles and their ends with a learned potential, and not DFT (84 atoms): 30 s on one shared H100.", "rev-vdW-DF2 force constants of an adsorbate by finite differences in our DFT code, 4 runs (84 atoms): 528 to 1,268 s each on 16 vCPUs (AMD EPYC, Intel Xeon)."]}